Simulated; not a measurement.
{"formula": "CuGeO3", "space_group": "Pmma", "property": "magnetic ground state among collinear orders", "method": {"name": "r²SCAN+U+rVV10 (U = 3 eV on Cu)", "program": "dft", "known_error": "It can choose the wrong order, or give one to a crystal that really has none, and on three antiferromagnets of divalent Cu in our tests, r²SCAN with a U made the strongest coupling 1.3 to 1.9 times the measured one. Its competing phases and elements may have used one too. Put on one zero, their energies agreed within 0.13 meV per atom in nine of ten, but about one magnetic run in fifty ended in another state."}, "notes": ["The moments are spins alone, and a site's is that within a sphere whose radius is about 0.4 of its atom's shortest bond.", "In our tests on ten oxides and oxychlorides of divalent Cu, the gap in r²SCAN with a U missed measured ones by 0.4 eV on average, and was from 1.0 too narrow to 0.4 too wide."], "caution": "Some of these results are doubtful; see the notes after them.", "structure": {"cell": {"a": 8.215, "b": 2.947, "c": 4.806}, "sites": [["Cu", "2a", 0, 0, 0], ["Ge", "2f", 0.25, 0.5, 0.437], ["O", "2e", 0.25, 0, 0.6448], ["O", "4j", 0.078, 0.5, 0.2247]], "relaxed_in": "r²SCAN+U+rVV10 (U = 3 eV on Cu)", "starting_structure": "a calculated one from the Materials Project"}, "values": {"magnetic_order": "antiferromagnetic", "kind_of_order_is_decided_in_this_method": true, "net_moment_μB_per_formula_unit": 0.0, "site_moments_μB": {"Cu": [0.73, -0.73]}, "list_of_orders": [{"order": "the ground state's order (spins opposed in all of the Cu–Cu pairs at 2.94 Å, all at 4.09 Å and none at 4.82 Å)", "energy_meV_per_magnetic_atom": -13.2}, {"order": "spins opposed in all of the Cu–Cu pairs at 2.94 Å, all at 4.09 Å and all at 4.82 Å", "energy_meV_per_magnetic_atom": -12.9}, {"order": "spins opposed in all of the Cu–Cu pairs at 2.94 Å, half at 4.09 Å and all at 4.82 Å", "energy_meV_per_magnetic_atom": -12.4}, {"order": "spins opposed in all of the Cu–Cu pairs at 2.94 Å, half at 4.09 Å and none at 4.82 Å", "energy_meV_per_magnetic_atom": -12.2}, {"order": "parallel spins", "energy_meV_per_magnetic_atom": 0}]}, "measured": ["Measurements find no magnetic order, by magnetic susceptibility, on a single crystal (with a spin-Peierls singlet ground state; Chen et al., Nature Communications, 2021)."], "ground_state": {"method": "r²SCAN+U+rVV10", "program": "dft", "energy_above_hull_meV_per_atom": 43}, "notes_on_the_results": {"notes": ["By their coarse meshes of k-points, the list's energies can be several meV off.", "The crystal's relaxation began in space group Pmna with 20 atoms in the primitive cell, and ended within 0.03 Å of the higher symmetry of space group Pmma.", "Spins are opposed in all of the Cu–Cu pairs at 2.95 Å and in all at 4.11 Å. The spins form alternating (210) layers, 2.4 Å apart.", "This is the lowest state found from 20 collinear starts. The list's distances and energies, per Cu, are from rougher runs with fewer k-points, on the structure relaxed from parallel spins. With the two compared states relaxed and with the full k-points, this state lies 13.9 meV per Cu below parallel spins. The list leaves out further states, from −11.9 up.", "The electrons with a U may settle in several states, and this is the lowest that a search found in this cell."]}}